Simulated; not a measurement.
{"formula": "LaIn2", "space_group": "Imma", "property": "magnetic moments under pressure", "method": {"name": "r²SCAN, from cells of slightly less and more volume with the shape and atoms relaxed, at 0 K", "program": "dft", "known_error": "In our tests of r²SCAN on three strongly magnetic metals, the net moment's fall with pressure was within 12% of the measured one in two of them, but three times too small in YFe₂, and in 29 crystals whose d ln m/d ln V was 1 or more, another meta-GGA found no magnetic order in half, and typically differed by a factor of two in the rest."}, "caution": "The crystal's structure or ground state is in some doubt; see the notes after the results.", "structure": {"cell": {"a": 4.778, "b": 7.75, "c": 9.219}, "sites": [["La", "4e", 0, 0.25, 0.0597], ["In", "8h", 0, 0.0536, 0.6597]], "relaxed_in": "r²SCAN", "starting_structure": "a calculated one from the Materials Project"}, "values": {"log_moment_slope_with_log_volume": 0.27, "hydrostatic_bulk_modulus_GPa": 56.7}, "ground_state": {"method": "r²SCAN", "program": "dft", "energy_above_hull_meV_per_atom": 0, "magnetic_order": "ferromagnetic"}, "notes_on_the_results": {"notes": ["With 2% less and more volume (steps of 0.02 in ln V), and the shape and atoms relaxed, in the same magnetic order, the pressure changes by +1.19 and −1.08 GPa, which is a bulk modulus of 56.7 GPa. Each 1% of volume changes a by 0.22%, b by 0.35% and c by 0.43%.", "The integral of the spin density's size, which is 0.15 μB per atom, changes by −0.51% when squeezed and by +0.59% when stretched, so d ln m/d ln V is 0.27. The net moment doesn't change.", "The remaining notes are on the crystal's structure and ground state.", "Learned potentials relaxed some other structures of this formula and put them higher, and DFT didn't calculate them, so one may still be lower.", "DFT often gives a metal weak moments that the real one lacks, so this one's may not be real."]}, "run_times": {"this_property": ["r²SCAN relaxation in a fixed cell, 6 runs (6 atoms, 576 k-points, spin-polarised): from 19 s (1 step) to 31 s (3 steps) on 16 vCPUs (AMD EPYC), summing to 2.3 min."]}}